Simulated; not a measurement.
{"formula": "Fe14ZnSi", "space_group": "P4/mmm", "property": "magnetocrystalline anisotropy and orbital moments", "method": {"name": "r²SCAN with spin–orbit coupling, in the projected form, by second variation, summed by tetrahedra, without the spins' canting", "program": "dft", "known_error": "On 20 ferromagnetic metals in our tests, given their measured structures and orders, it had the measured easy direction for 16 and the anisotropy constant within a factor of two for 10, but another order can reverse its sign. r²SCAN has no unique form for spins that can tilt. On 60 random magnets with small cells, in the DFT code but with smearing, older PAW data and coarser k-meshes, the spin–orbit part in its multicollinear form, which we trust less, differed from the projected form's by a median of 21%, and had the other sign for 6."}, "notes": ["The anisotropy field is 2K/M, the magnetic hardness is √(K/μ₀M²), and the bound on the energy product is for a coercivity as large as that field.", "The anisotropy is for 0 K, and includes the dipolar energy. We haven't tested the orbital moments against measurements.", "An element's sites are numbered as they come in the structure.", "The remaining notes are on the crystal's structure and ground state.", "r²SCAN puts the magnetic metals Cr, Fe and Co too low in energy beside many of their compounds, so one that has been made can seem unstable, most of all where that element is among its competing phases.", "r²SCAN can give a metal moments that are too large, or that the real one lacks, and can choose the wrong order."], "structure": {"cell": {"a": 5.744, "c": 5.676}, "sites": [["Fe", "1a", 0, 0, 0], ["Fe", "1c", 0.5, 0.5, 0], ["Fe", "2e", 0, 0.5, 0.5], ["Fe", "2f", 0, 0.5, 0], ["Fe", "8r", 0.2515, 0.2515, 0.2467], ["Zn", "1b", 0, 0, 0.5], ["Si", "1d", 0.5, 0.5, 0.5]], "relaxed_in": "r²SCAN", "starting_structure": "a calculated one from the Alexandria database"}, "values": {"anisotropy_constant_MJ_per_m3": 0.35, "anisotropy_energy_meV_per_magnetic_atom": 0.03, "easy_axis": "c", "direction_is_clear_of_the_k_point_error": true, "anisotropy_field_T": 0.4, "magnetic_hardness_parameter": 0.3, "bound_on_the_energy_product_kJ_per_m3": 580, "spin_magnetisation_T": 2.22, "orbital_moments_μB": {"spins along c": {"Fe1": 0.053, "Fe2": 0.052, "Fe3": 0.042, "Fe4": 0.05, "Fe5": 0.053, "Zn": -0.002, "Si": -0.002}, "spins along a": {"Fe1": 0.045, "Fe2": 0.044, "Fe3": 0.046, "Fe4": 0.05, "Fe5": 0.051, "Zn": -0.002, "Si": -0.002}}}, "ground_state": {"method": "r²SCAN", "program": "dft", "energy_above_hull_meV_per_atom": 16, "magnetic_order": "ferromagnetic"}, "notes_on_the_results": {"notes": ["Spin–orbit coupling is added to the collinear state by second variation. In r²SCAN the spin moments within atomic spheres are Fe1 2.62, Fe2 2.65, Fe3 2.66, Fe4 2.82, Fe5 2.69, Zn −0.09, Si −0.13 μB.", "The easy axis is c. Spins at right angles to it, along a, cost 0.0296 meV per magnetic atom more, so K = 0.354 MJ/m³, to within about 0.071 from the k-points and how they are summed.", "In meV per magnetic atom, the energy along a less that along c is made of +0.0202 from spin–orbit coupling in second variation with smearing, +0.0119 from removing the smearing and −0.0025 from the dipolar fields between the atoms (without a sample's shape). Half the change in each element's spin–orbit energy is Fe +0.0179, Zn +0.0009, Si +0.0003. That splits what two elements cause together equally between them, and would add up to the first part if second order were exact. The shares leave out what removing the smearing adds, so they are at best a rough guide to which element causes the anisotropy.", "Orbital moments are means over a site's atoms, projected on orthogonalised (Löwdin) atomic orbitals, in second variation, and positive where parallel to the atom's spin.", "The dipolar part is summed over the spin density of the run without spin–orbit coupling. It leaves out each atom's field on itself, taking an atom to be all the points that lie nearest to it.", "In its projected form, r²SCAN sees the spin density only along the direction that is being tested, so a tilt of the spins away from that direction has no exchange field. Symmetry lets the spins cant when they lie along some of these directions. The projected form leaves out the energy of that canting, which can exceed the whole anisotropy, and reverse its sign.", "The finest k-mesh has 6,750 points. The directions' energies are summed on it by tetrahedra, which have no smearing but converge more slowly with the k-mesh. The density, the spin and orbital moments and the elements' shares have a Gaussian smearing of 0.1 eV. The PAW data and the cutoff, of 561 eV, are the defaults of the DFT code."]}, "run_times": {"this_property": ["r²SCAN single point (16 atoms, 250 k-points, spin-polarised): 38 s on 8 vCPUs (Intel Xeon).", "NumPy and SciPy, dipolar sum over the spin density: 10 s on 8 vCPUs (Intel Xeon).", "r²SCAN single point with force-theorem magnetic anisotropy, continued from the converged state, 2 runs (16 atoms, 250 k-points, spin-polarised): 7.9 min (2,000-point k-mesh for the non-self-consistent bands) and 15 min (6,750-point k-mesh for the non-self-consistent bands) on 8 vCPUs (Intel Xeon).", "Together these used 3.1 vCPU-hours."]}}